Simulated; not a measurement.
{"formula": "Bi2FeTiO6", "space_group": "P2_1/c", "property": "magnetic ground state among collinear orders", "method": {"name": "r²SCAN+U (U = 2.5 eV on Fe and 1.4 eV on Ti)", "program": "dft", "known_error": "On oxides and halides with a U in our tests, it told rightly whether a magnet has a net moment or is an antiferromagnet in 158 of 184, missed measured ordered moments by 0.3 μB on average, and gave an order to 10 of 11 that really have none. Its competing phases and elements may have used any of our builds. Put on one zero, their energies agreed within 0.13 meV per atom in nine of ten, but about one magnetic run in fifty ended in another state."}, "notes": ["The moments are spins alone, and a site's is that within a sphere whose radius is about 0.4 of its atom's shortest bond.", "A label such as O3 counts that element's sites, in the structure's order.", "The values with spin–orbit coupling rest on a further run, with no atom moved and the spins started along c. All the others leave it out.", "In our tests on oxides, the gap in r²SCAN with a U missed measured ones by 0.5 eV on average, and was about as often too wide as too narrow.", "With spin–orbit coupling a gap in r²SCAN+U is usually too narrow, so it needn't be nearer the real one than the gap without."], "caution": "Some of these results are doubtful; see the notes after them.", "values": {"magnetic_order": "antiferromagnetic", "kind_of_order_is_decided_in_this_method": true, "net_moment_μB_per_formula_unit": 0.0, "site_moments_μB": {"Fe": [3.44, -3.44], "O3": [0.03, -0.03]}, "with_spin_orbit": {"sizes_of_spin_moments_μB": {"Fe": 3.44}}, "without_it_on_the_same_k_points": {"sizes_of_spin_moments_μB": {"Fe": 3.44}}, "list_of_orders": [{"order": "the ground state's order (spins opposed in none of the Fe–Fe pairs at 5.47 Å, half at 5.52 Å and all at 5.85 Å)", "energy_meV_per_magnetic_atom": -2.2}, {"order": "spins opposed in all of the Fe–Fe pairs at 5.47 Å, all at 5.52 Å and none at 5.85 Å", "energy_meV_per_magnetic_atom": -2.2}, {"order": "spins opposed in all of the Fe–Fe pairs at 5.47 Å, none at 5.52 Å and none at 5.85 Å", "energy_meV_per_magnetic_atom": -1.9}, {"order": "spins opposed in all of the Fe–Fe pairs at 5.47 Å, half at 5.52 Å and none at 5.85 Å", "energy_meV_per_magnetic_atom": -1.3}, {"order": "parallel spins", "energy_meV_per_magnetic_atom": 0}]}, "structure": {"cell": {"a": 5.467, "b": 5.851, "c": 9.366, "beta": 124.51}, "sites": [["Bi", "4e", 0.2382, 0.05, 0.7492], ["Fe", "2a", 0, 0, 0], ["Ti", "2d", 0.5, 0, 0.5], ["O", "4e", 0.1523, 0.1741, 0.4541], ["O", "4e", 0.2782, 0.7103, 0.4481], ["O", "4e", 0.361, 0.0338, 0.2535]], "relaxed_in": "r²SCAN+U (U = 2.5 eV on Fe and 1.4 eV on Ti)", "starting_structure": "a calculated one from the Alexandria database"}, "ground_state": {"method": "r²SCAN+U", "program": "dft", "energy_above_hull_meV_per_atom": 49}, "notes_on_the_results": {"notes": ["By their coarse meshes of k-points, the list's energies can be several meV off.", "Another structure of this formula, one from the Materials Project in space group P1, lies 10 meV per atom below the crystal.", "Spins are parallel out to 5.47 Å, and opposed in half of the Fe–Fe pairs at 5.52 Å and in half at 5.60 Å. The spins form alternating (011) layers, 4.7 Å apart.", "This is the lowest state found from nine collinear starts. The list's distances and energies, per Fe, are from rougher runs with fewer k-points, on the structure relaxed from parallel spins. With the full k-points, and relaxed only where that promised a gain, this state lies 2.1 meV per Fe below parallel spins. Relaxing this order promised next to no gain, so its structure is the one to which the parallel start relaxed. The list leaves out further states, from −0.8 up.", "The electrons with a U may settle in several states, and this is the lowest that a search found in this cell.", "The ground state's band edges weren't searched for again with spin–orbit coupling, so its gap with that may be too wide."]}}